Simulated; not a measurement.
{"formula": "MnSb2F12", "space_group": "P-1", "property": "lattice thermal conductivity", "of": {"temperature_K": 300}, "method": {"name": "the phonons' Boltzmann equation with three-phonon, four-phonon and isotope scattering but none by spins, and wave-like tunnelling between branches, on forces from r²SCAN+U+rVV10", "program": "The DFT code, phono3py 4.13 and FourPhonon 1.3, with our own scripts for the force constants", "known_error": "Our test against measurement left out runs that failed such a check."}, "notes": ["The forces are those of the antiferromagnetic state that was calculated, at 0 K. Heat that the spins carry is left out, and so is their scattering of phonons. That scattering would lower the lattice's part, above all where the spins are disordered. In our test at 300 K, MnF₂, MnO and MnTe, and NiO and Fe₂O₃ with a U, came out at 0.7 to 1.4 times their measured conductivities, but Cr₂O₃ at 3.4 times.", "An element's sites are numbered in the order in which the structure lists them.", "Wavevectors q are in the reciprocal axes of the conventional cell.", "The values leave out spin–orbit coupling.", "The remaining notes are on the crystal's structure and ground state.", "In our tests on five chlorides and bromides, the gap in r²SCAN with a U was up to 1.5 eV too narrow. We have tested no fluoride, whose gap may be several eV too narrow.", "r²SCAN+U+rVV10 can choose the wrong magnetic order, or give one to a crystal that really has none."], "caution": "Some of these results are doubtful; see the notes after them.", "values": {"conductivity_W_per_m_K": null}, "structure": {"cell": {"a": 4.988, "b": 5.497, "c": 8.547, "alpha": 74.42, "beta": 89.86, "gamma": 63.13}, "sites": [["Mn", "1a", 0, 0, 0], ["Sb", "2i", 0.2569, 0.5153, 0.7292], ["F", "2i", 0.0337, 0.2583, 0.4536], ["F", "2i", -0.0037, 0.7292, 0.8657], ["F", "2i", 0.0651, 0.2728, 0.7939], ["F", "2i", 0.4473, 0.7432, 0.7125], ["F", "2i", 0.4737, 0.7334, 0.0646], ["F", "2i", 0.4651, 0.7369, 0.3706]], "relaxed_in": "r²SCAN+U+rVV10 (U = 1.7 eV on Mn)", "starting_structure": "a measured one from the Crystallography Open Database"}, "ground_state": {"method": "r²SCAN+U+rVV10", "program": "dft", "energy_above_hull_meV_per_atom": 0, "magnetic_order": "antiferromagnetic"}, "notes_on_the_results": {"notes": ["The conductivity isn't settled, since much of the heat would pass by tunnelling between modes, which this method overestimates in a crystal of weakly bound layers, chains or molecules.", "The solution itself came to 1.08 W/(m K), as a mean over directions. That and the figures below may be far off, and count as no values. The force constants were fitted to the forces in 70 randomly displaced supercells, with Born charges found by perturbation theory with PBEsol+U, on the crystal as relaxed in that, with a U of 3.9 eV on Mn.", "By direction, the solution came to 1.13 W/(m K) along a, 1.18 along b and 0.99 along c, and its principal values are 0.97, 1.10 and 1.18. The lowest lies 3° from the normal to a and b. The lowest isn't settled, since much of it is tunnelling between modes, which this method overestimates across weakly bound layers or chains.", "The heat capacity is 2.53 MJ/(m³ K). In displacements as large as classical thermal motion's, the cubic forces are 17% of the harmonic ones. The strongest bonds set that figure, which says little of a loosely held atom. Over all the modes, most of which carry little heat, the phonons' widths are on average 4.4% of their frequencies, and would be 2.9% without four-phonon scattering. Four-phonon collisions make 22% of the scattering of those that carry the heat.", "Half of the heat is carried by phonons below 40 cm⁻¹, and nine tenths below 241, in a spectrum that reaches 717 and whose widest gap runs from 356 to 491. Half is carried by free paths of over 5.9 nm, in modes that hold 1.4% of the heat capacity. Half is carried by phonons that are faster than 1.6 km/s, and half by those that live longer than 3.7 ps. These medians follow whichever modes still carry the heat, so more scattering can raise them.", "By frequency, in steps of 50 cm⁻¹ from zero, the shares of the heat are 63, 17, 3, 4, 3, 3 and 2%, with 4% above 350. By branch, counted from the lowest at each wavevector, the first 6 carry 24, 26, 22, 3, 2 and 1%, and the other 39 together 22%.", "These are the 8 modes with the largest shares of the heat on this mesh of 495 wavevectors, each with its number of equivalent wavevectors, its frequency, speed and lifetime, and their joint share: branch 3 at q = (1/11, 1/9, 0), ×2, 25 cm⁻¹, 3.2 km/s, 12 ps, 2.3%; branch 3 at q = (0, 1/9, 0), ×2, 27 cm⁻¹, 3.3 km/s, 11 ps, 2.2%; branch 3 at q = (1/11, 0, 0), ×2, 22 cm⁻¹, 3.2 km/s, 11 ps, 1.8%; branch 2 at q = (1/11, 0, 0), ×2, 13 cm⁻¹, 2.2 km/s, 21 ps, 1.7%; branch 2 at q = (1/11, 1/9, 0), ×2, 15 cm⁻¹, 2.3 km/s, 17 ps, 1.6%; branch 3 at q = (0, 0, 1/5), ×2, 24 cm⁻¹, 2.8 km/s, 8.1 ps, 1.3%; branch 2 at q = (0, 1/9, 0), ×2, 15 cm⁻¹, 2.0 km/s, 18 ps, 1.3%; branch 1 at q = (1/11, 0, 0), ×2, 10 cm⁻¹, 1.8 km/s, 20 ps, 1.2%. The modes nearest Γ also stand for the longer waves that the mesh misses, so their shares, and those of the lowest frequencies, depend on the mesh. The four-phonon rates are sampled at random, so the lifetime and share of a mode that is scattered mostly that way can be far off.", "It would be 28% higher without four-phonon scattering, the same with one isotope of each element, and 1% higher by relaxation times. Tunnelling between modes gives 28% of it, or 0.30 W/(m K), which is left out of the shares of the heat above. Our own correction for the longest sound waves, which phono3py's mesh samples poorly, gives 9% of the conductivity. In grains of 100 nm, whose walls scatter every phonon, it is 1.00 W/(m K), or 93% as much. Of the heat in those grains, tunnelling aside, half is carried below 43 cm⁻¹ and nine tenths below 255, and the lowest three branches carry 69%. Tunnelling isn't calculated again for the mean values without four-phonon scattering, with one isotope of each element and in grains, but is held at 0.30 W/(m K).", "By the fitted force constants, the lowest optical mode at Γ is 73 cm⁻¹, with 53% of its kinetic energy on F (20% on F4 and 10% on F2) and 47% on Sb; and the lowest mode of the waves that double the cell, at q = (0, 0, 1/2), is 31 cm⁻¹, moving the atoms mostly along b, with 45% of its kinetic energy on Sb, 44% on F (12% on F5 and 11% on F2) and 11% on Mn. Under 40 cm⁻¹ the fit can be off by tens of cm⁻¹, and can hide a weak instability.", "At 300 K its phonons are strongly damped. Heat then also shifts their frequencies, which is left out, and can change the value by a third or more.", "A separate calculation of its harmonic spectrum, by frozen waves, found no imaginary mode at its own wavevectors.", "The remaining notes are on the crystal's structure and ground state.", "Its volume ends 7% smaller than in the measured structure from which it began. The calculation leaves out thermal and zero-point expansion."]}, "run_times": {"this_property": ["Drawing of randomly displaced supercells: 4 s on 4 vCPUs (AMD EPYC).", "r²SCAN+U+rVV10 single point, 74 runs (spin-polarised): from 18 s (90 atoms, 3 k-points) to 79 s (150 atoms, 4 k-points) on 16 vCPUs (AMD EPYC), summing to 50 min.", "PBEsol+U single point (30 atoms, 24 k-points, spin-polarised): 11 s on 16 vCPUs (AMD EPYC).", "PBEsol+U relaxation, 3 runs (30 atoms, spin-polarised): from 15 s (24 k-points, 2 steps) to 32 s (24 k-points, 12 steps) on 16 vCPUs (AMD EPYC), summing to 73 s.", "PBEsol+U single point with band energies, 2 runs (30 atoms, 84 k-points, spin-polarised): 26 s (bands at 14 k-points) and 48 s (bands at 69 k-points) on 16 vCPUs (AMD EPYC).", "PBEsol+U DFPT permittivity and Born charges with their ground state (30 atoms, 24 k-points, spin-polarised): 5.1 min on 16 vCPUs (AMD EPYC).", "phono3py and FourPhonon, phonon Boltzmann transport with three-phonon scattering and randomly sampled four-phonon processes, after a fit of force constants to given forces (15 atoms, 495 three-phonon q-points): 9.7 min on 16 vCPUs (AMD EPYC).", "Together these used 18 vCPU-hours."]}}